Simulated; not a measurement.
{"formula": "CeRhAs", "space_group": "Pnma", "property": "relaxed structure and ground state", "method": {"name": "vdW-DF-cx", "program": "VASP 6.6.1", "in_general": "The crystal is relaxed with density functional theory in VASP, a plane-wave PAW code, using vdW-DF-cx, a nonlocal van der Waals functional, with spin. DFT starts from a learned potential's guess (PET-MAD or PET-OMat) where that lies near the starting structure, and from the starting structure too where the guess goes far. A few collinear magnetic orders are tried wherever a moment survives, and the relaxation keeps the starting symmetry unless such an order lowers it. All this is at 0 K, for perfectly ordered crystals, without zero-point energy, spin–orbit coupling or a Hubbard U. VASP gives the energies, forces and stresses, and our own optimiser moves the atoms and the cell, with the stress corrected for the finite cutoff."}, "notes": ["Ce's 4f electrons are in the valence. Functionals often place such levels poorly, and we haven't tested vdW-DF-cx on them."], "caution": "Some of these results are doubtful; see the notes after them.", "structure": {"cell": {"a": 7.324, "b": 4.341, "c": 7.301}, "sites": [["Ce", "4c", -0.0093, 0.25, 0.2216], ["Rh", "4c", 0.2399, 0.25, 0.5737], ["As", "4c", 0.2898, 0.25, 0.9111]], "relaxed_in": "vdW-DF-cx", "starting_structure": "a measured one from the Crystallography Open Database", "before_relaxation": {"space_group": "Pnma", "cell": {"a": 7.535, "b": 4.308, "c": 7.365}, "sites": [["Ce", "4c", 0.0018, 0.25, 0.2278], ["Rh", "4c", 0.2212, 0.25, 0.5758], ["As", "4c", 0.2639, 0.25, 0.9125]]}}, "values": {"volume_Å3_per_atom": 19.35, "density_g_per_cm3": 9.1, "formation_energy_eV_per_atom": -1.117, "band_gap_eV": 0.0, "magnetic_order": "none"}, "measured": ["Measured at an unlisted temperature: a = 7.535 Å, b = 4.308 Å and c = 7.365 Å (Journal of Alloys and Compounds 313, 5, 2000; COD 1521878). The relaxed volume is 2.9% smaller. In the measured cell, the relaxed fractional coordinates put every atom within 0.20 Å of its measured place. One As atom's nearest Ce in the measured crystal lies at 3.05 Å, and in the relaxed one those two lie 3.15 Å apart. Either the calculation or the measurement may be at fault, since published coordinates are often much less sure than the cell."], "notes_on_the_results": {"notes": ["Relaxed CeRhAs: space group Pnma, 12 atoms in the primitive cell, 19.35 Å³ per atom, 9.10 g/cm³", "Neighbours: Ce has 6 Rh (1 at 2.83, 4 at 3.13 and 1 at 3.15 Å), 6 As at 3.03 to 3.15 Å and 4 Ce (2 at 3.69 and 2 at 3.90 Å) [CeAs₆ octahedron, angles 82 to 103°]. Rh has 4 As (2 at 2.48, 1 at 2.49 and 1 at 3.30 Å) and 6 Ce (1 at 2.83, 4 at 3.13 and 1 at 3.15 Å). As has 4 Rh (2 at 2.48, 1 at 2.49 and 1 at 3.30 Å) and 6 Ce at 3.03 to 3.15 Å.", "DFT ends in this structure from a learned potential's guess. From the starting structure it ends in a similar one, which isn't clearly lower.", "Formation energy: −1.117 eV per atom, from fcc Ce (space group Fm-3m), fcc Rh (space group Fm-3m) and grey As (space group R-3m).", "Magnetism: no moments. No lower state came from starting with parallel spins.", "Band gap (vdW-DF-cx): none, or under 0.05 eV, as the valence and conduction bands touch or nearly do. The density of states at the Fermi level, averaged over about 0.1 eV, is 0.22 per eV per atom."]}, "run_times": {"this_calculation": ["VASP, vdW-DF-cx single point, 8 runs (12 atoms): from 3.5 min (90 k-points, light settings) to 10 min (90 k-points, spin-polarised, light settings) on 16 vCPUs, summing to 49 min.", "The learned potential PET-OMat, finite-difference Hessian to precondition DFT's relaxation, 3 runs (12 atoms): 13 to 15 s each on 4 vCPUs (AMD EPYC), summing to 42 s.", "VASP, vdW-DF-cx relaxation, 3 runs (12 atoms): from 11 min (90 k-points, 3 steps) to 25 min (90 k-points, 7 steps) on 16 vCPUs, summing to 50 min.", "VASP, vdW-DF-cx single point with band energies (12 atoms, 192 k-points, bands at 431 k-points): 20 min on 16 vCPUs (AMD EPYC).", "Together these used 32 vCPU-hours."]}}